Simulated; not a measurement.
{"formula": "Ba3Mg2Au4Zn2", "space_group": "P-3m1", "property": "electric field gradients and quadrupole couplings", "method": {"name": "r²SCAN", "program": "dft", "known_error": "These runs use's own PAW data, which differ from the ground state's."}, "notes": ["The gradients are for atoms at rest. Vzz is the tensor's principal value of largest size. A coupling is the size of eQVzz/h, for the isotope's tabulated quadrupole moment Q (Stone, IAEA, INDC(NDS)-0833, 2021). A site's number counts its element's sites in the structure's order.", "Spin–orbit coupling is left out, which can move the gradients at and beside Au. In our tests it moved some heavy elements' by next to nothing, and Bi's in Bi₂Se₃ by over half."], "caution": "Some of these results are doubtful; see the notes after them.", "structure": {"cell": {"a": 4.6, "c": 16.833}, "sites": [["Ba", "1a", 0, 0, 0], ["Ba", "2c", 0, 0, 0.2719], ["Mg", "2d", "1/3", "2/3", 0.4425], ["Au", "2d", "1/3", "2/3", 0.1349], ["Au", "2d", "1/3", "2/3", 0.6033], ["Zn", "2d", "1/3", "2/3", 0.8645]], "relaxed_in": "r²SCAN", "starting_structure": "a calculated one from the Alexandria database"}, "values": {"sites": {"Ba1": {"Vzz_1e21_V_per_m2": -8.89, "asymmetry": 0.0, "isotope": "137Ba", "quadrupole_coupling_size_MHz": 50.7, "highest_NQR_line_MHz": 25.4}, "Ba2": {"Vzz_1e21_V_per_m2": -5.37, "asymmetry": 0.0, "isotope": "137Ba", "quadrupole_coupling_size_MHz": 30.6, "highest_NQR_line_MHz": 15.3}, "Mg": {"Vzz_1e21_V_per_m2": null}, "Au1": {"Vzz_1e21_V_per_m2": 28.5, "asymmetry": 0.0, "Vzz_axis": "along c", "isotope": "197Au", "quadrupole_coupling_size_MHz": 377, "highest_NQR_line_MHz": 188}, "Au2": {"Vzz_1e21_V_per_m2": 5.02, "asymmetry": 0.0, "Vzz_axis": "along c (towards a neighbouring Mg)", "isotope": "197Au", "quadrupole_coupling_size_MHz": 66.4, "highest_NQR_line_MHz": 33.2}, "Zn": {"Vzz_1e21_V_per_m2": 8.44, "asymmetry": 0.0, "isotope": "67Zn", "quadrupole_coupling_size_MHz": 24.9, "highest_NQR_line_MHz": 7.47}}}, "ground_state": {"method": "r²SCAN", "program": "dft", "energy_above_hull_meV_per_atom": 49, "magnetic_order": "none"}, "notes_on_the_results": {"notes": ["In 10²¹ V/m², Vzz comes out as −0.01 (asymmetry 0.00) at Mg. That isn't given as a value, since it changes much with the k-points.", "At Au2, a coarser mesh of k-points changes the gradient by 5%.", "By Löwdin's projections in the DFT code, Au1's d orbitals hold 9.74 electrons, and dxy + dx²−y² − (dxz + dyz)/2 − dz² is 0.00, with z along the axis of Vzz; Au2's d orbitals hold 9.81 electrons, and dxy + dx²−y² − (dxz + dyz)/2 − dz² is +0.01, with z along the axis of Vzz. These counts move charge from anions to cations, so they compare only between sites with like neighbours, and to about 0.03 electron. A positive imbalance makes Vzz more positive, but uneven p orbitals, which aren't counted, often outweigh it.", "The gradient at Au1 and Au2 is less sure than the known error says. Those of linear gold(I) were 11 to 38% too small, and those of square-planar gold(III) up to 1.9 mm/s off, most of all where the measured one is near zero.", "At Ba1, Ba2 and Zn, a coarser mesh of k-points may change the gradient by up to a quarter, or by 0.04 × 10²¹ V/m² where it is small."]}, "run_times": {"this_property": ["r²SCAN single point with electric field gradients (11 atoms, 784 k-points): 33 s on 4 vCPUs (AMD EPYC).", "r²SCAN single point with electric field gradients on a coarser k-mesh as a check (11 atoms, 363 k-points): 36 s on 4 vCPUs (Intel Xeon).", "r²SCAN single point (11 atoms, 363 k-points): 36 s on 4 vCPUs (AMD EPYC).", "Together these used 7.0 vCPU-minutes."]}}